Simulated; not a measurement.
{"formula": "Tl2CdBr2F2", "space_group": "I4/mmm", "property": "refractive index and optical absorption", "method": {"name": "r²SCAN+rVV10 by independent particles, moved to HSE06's gap, without excitons, local fields, phonons or spin–orbit coupling", "program": "dft", "known_error": "In our tests on 54 crystals with direct gaps over 1.2 eV, it missed the refractive index measured below the gap by 3% on average, while Abbe numbers were about a quarter too high, and absorption near the edge was often only half the measured."}, "notes": ["If p, d or f levels of Tl form a band edge, spin–orbit coupling mixes them, which can brighten a weak or forbidden transition, though not one that parity forbids, and can shrink the spread between polarisations.", "The onsets share the error of HSE06's gap. In our tests on 150 semiconductors to which it gave 1 to 4 eV, HSE06 missed the measured gap by 0.3 eV on average, and was up to about 1 eV too narrow in ionic ones.", "In our tests on five halides of Tl or Pb, HSE06's gap with the coupling was 0.4 to 1.0 eV narrower than the measured one.", "Coordinates of k are in the reciprocal axes of the conventional cell.", "The remaining notes are on the crystal's structure and ground state.", "Without spin–orbit coupling, the gap in r²SCAN+rVV10 of a halide of Tl or Pb is typically about 10% too narrow.", "With spin–orbit coupling a gap in r²SCAN+rVV10 is usually too narrow, so it needn't be nearer the real one than the gap without."], "caution": "Some of these results are doubtful; see the notes after them.", "values": {"refractive_index_at_long_wavelengths": 2.07, "electronic_permittivity": 4.28, "refractive_index_at_589_nm": 2.14, "refractive_index_at_589_nm_by_polarisation": {"across c": 2.15, "along c": 2.13}, "birefringence_at_long_wavelengths": 0.01, "birefringence_at_589_nm": 0.016, "abbe_number": 20, "onset_of_direct_absorption_at_1_per_μm_eV": 4.03, "onset_above_band_gap_eV": 1.07, "onset_of_direct_absorption_at_10_per_μm_eV": 4.33, "direct_absorption_at_589_nm_per_μm": 0, "efficiency_of_an_ideal_solar_cell_0.5_μm_thick_by_direct_absorption_percent": 0.0}, "structure": {"cell": {"a": 4.557, "c": 16.041}, "sites": [["Tl", "4e", 0, 0, 0.3788], ["Cd", "2a", 0, 0, 0], ["Br", "4e", 0, 0, 0.1687], ["F", "4c", 0, 0.5, 0]], "relaxed_in": "r²SCAN+rVV10", "starting_structure": "a calculated one from the Alexandria database"}, "ground_state": {"method": "r²SCAN+rVV10", "program": "dft", "energy_above_hull_meV_per_atom": 22, "magnetic_order": "none"}, "notes_on_the_results": {"notes": ["Every transition is moved up by 0.63 eV, which makes the least direct gap 4.03 eV, as in HSE06. The band gap in HSE06 is 2.96 eV, and without phonons nothing is absorbed between the two.", "The transition across r²SCAN+rVV10's least direct gap, at a point near k = (0.15, 0.13, 1), is weak: its Kane energy 2|p|²/m is 0.58 eV, as a mean over polarisations (0.00 across c and 1.7 along c). The first transition at that point whose mean Kane energy is 1 eV or more lies 1.16 eV higher.", "Some polarisation reaches 1 per μm at 4.03 eV, and at 4.21 eV all of them do, a spread of 0.19 eV. By axis, it is first reached at 4.21 eV across c and 4.03 eV along c.", "Up to 11 eV, the mean ε₂, smoothed by 0.1 eV, has peaks of 9.1 at 6.3 eV and 3.1 at 9.5 eV.", "Sunlight (AM1.5G) offers 2.1 mA/cm² above the band gap of 2.96 eV, of which a film 500 nm thick on a mirror, with no reflection at its front, absorbs 0.0 by direct transitions. With only the radiative loss of a perfect absorber with that gap, a film's efficiency would be 0.0%. With so indirect a gap a real film also absorbs with a phonon's help, as silicon does, and could be far more efficient.", "Spin–orbit coupling, which is left out, narrows the least direct gap by 0.17 eV, and may move the onsets by as much."]}, "run_times": {"this_property": ["HSE06 single point with band energies (7 atoms, 75 k-points, bands at 5 k-points): 12 s on 16 vCPUs (Intel Xeon).", "r²SCAN+rVV10 single point with independent-particle optics (7 atoms, 100 k-points, 50-point k-mesh for the optics, 69 bands, k·p interpolation between the k-points): 39 s on 4 vCPUs (Intel Xeon).", "r²SCAN+rVV10 single point with independent-particle optics (7 atoms, 100 k-points, 1 k-point for the optics, 15 empty bands): 21 s on 4 vCPUs (Intel Xeon).", "Together these used 7.2 vCPU-minutes."]}}